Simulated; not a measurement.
{"formula": "Nb3VIr4", "space_group": "P2/m", "property": "magnetic moments under pressure", "method": {"name": "r²SCAN, from cells of slightly less and more volume with the shape and atoms relaxed, at 0 K", "program": "dft", "known_error": "In our tests of r²SCAN on three strongly magnetic metals, the net moment's fall with pressure was within 12% of the measured one in two of them, but three times too small in YFe₂, and in 29 crystals whose d ln m/d ln V was 1 or more, another meta-GGA found no magnetic order in half, and typically differed by a factor of two in the rest."}, "notes": ["The values leave out spin–orbit coupling.", "The remaining notes are on the crystal's structure and ground state.", "r²SCAN can give a metal moments that are too large, or that the real one lacks, and can choose the wrong order."], "caution": "The crystal's structure or ground state is in some doubt; see the notes after the results.", "structure": {"cell": {"a": 4.763, "b": 2.839, "c": 9.333, "beta": 102.73}, "sites": [["Nb", "1a", 0, 0, 0], ["Nb", "2m", 0.2533, 0, 0.7471], ["V", "1g", 0.5, 0, 0.5], ["Ir", "1e", 0.5, 0.5, 0], ["Ir", "1f", 0, 0.5, 0.5], ["Ir", "2n", 0.2581, 0.5, 0.259]], "relaxed_in": "r²SCAN", "starting_structure": "a calculated one from the Alexandria database"}, "values": {"log_moment_slope_with_log_volume": 4.12, "hydrostatic_bulk_modulus_GPa": 269}, "ground_state": {"method": "r²SCAN", "program": "dft", "energy_above_hull_meV_per_atom": 40, "magnetic_order": "ferromagnetic", "kind_of_order_is_decided_in_this_method": false}, "notes_on_the_results": {"notes": ["With 2% less and more volume (steps of 0.02 in ln V), and the shape and atoms relaxed, in the same magnetic order, the pressure changes by +5.62 and −5.14 GPa, which is a bulk modulus of 269 GPa. Each 1% of volume changes a by 0.31%, b by 0.34% and c by 0.37%, and the angles too.", "The integral of the spin density's size, which is 0.21 μB per atom, changes by −8.14% when squeezed and by +8.33% when stretched, so d ln m/d ln V is 4.12. The net moment changes by −0.031 and +0.032 μB per formula unit.", "The remaining notes are on the crystal's structure and ground state.", "The magnetic order is undecided, since the lowest states are too close to rank with confidence."]}, "run_times": {"this_property": ["r²SCAN relaxation in a fixed cell, 9 runs (8 atoms, 792 k-points, spin-polarised): from 43 s (2 steps) to 1.9 min (5 steps) on 16 vCPUs (Intel Xeon), summing to 11 min."]}}